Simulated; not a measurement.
{"material": "amorphous Ga₀.₅Ta₀.₅O₁.₄₅N₀.₃₆ on GaN", "family": "amorphous insulators on GaN and silicon carbide", "design": {"channel": "GaN", "host": "Ga", "guest": "Ta", "share": 0.5, "nitrogen": 0.2}, "what": "one cell of amorphous Ga₀.₅Ta₀.₅O₁.₄₅N₀.₃₆", "formula": "Ga19Ta19N14O55", "method": "Quenched from the melt with the learned potential PET-MAD, which also gave the vibrations, and relaxed with its cell in r²SCAN (our DFT code). The gap with vibrations is from one snapshot, so its difference from the gap at rest is noisy. A gap is at Γ. It passes over one filled level for every 20 anions, and up to as many empty ones that are spread over fewer than ten atoms. The optical permittivity is from r²SCAN in VASP.", "check_against_measurements": {"summary": "Barriers for holes were compared with 18 photoemission values from three groups, mostly of simple oxides on GaN. A change of insulator within one group's values was 0.63 eV off, against 1.03 eV for predicting no change, but among the metal oxides alone it was hardly better than predicting no change. Barriers for electrons failed the same check (1.6 eV off, no better than no change), and oxynitrides, the interface's own dipole and the other properties are unchecked.", "properties": {"barrier for holes": {"bar": "missed, with an error in a change of 0.63 eV, where 0.5 was allowed and predicting no change gives 1.03", "least_change_taken_as_resolved": "0.65 eV"}}, "failed": {"barrier for electrons": "an error in a change of 1.63 eV, against a bar of 0.50 and 1.60 for predicting no change"}}, "known_limit": "Against 12 measured cases on GaN and SiC, ten of this method's conduction edges were within about 0.8 eV, as often high as low. MgO's was about 3 eV too low, and that of an oxide of Al and Ti 1.5 eV too high. So a change in the barrier for electrons between insulators was no better than predicting none.", "caveats": ["By our own rule, a cell is partly crystallised if its cations' strongest Bragg peak is over half a perfect crystal's. Glassy ones have 0.15 to 0.4 of it, and some lie between.", "The hybrid's gaps of these glasses can miss those of real films by about 2 eV either way. Silica's is 9.9 eV against a measured 8.9 (Afanas'ev and Stesmans, 2000), and MgO's barriers on GaN are 2.3 eV for holes and 0.1 for electrons, against a measured 1.2 and 2.8 (Supardan and colleagues, 2019)."], "quench_ps": 13.8, "partly_crystallised": false, "density_g_cm3": 6.219, "optical_permittivity_zz": 4.041, "gap_ev": {"r2scan": 3.216, "hse06": 4.124, "dielectric_dependent_pbe0": 4.845, "dielectric_dependent_pbe0_with_vibrations": 4.662}, "cations": {"Ga": {"anions_around": 4.105, "median_bond_angstrom": 1.888}, "Ta": {"anions_around": 5.632, "median_bond_angstrom": 1.963}}, "largest_force_left_ev_angstrom": 0.051, "structure_from_learned_potential": {"lattice_angstrom": [[11.599, 0.0, 0.0], [0.0, 11.599, 0.0], [0.0, 0.0, 11.599]], "sites_fractional": [["O", 0.5694, 0.0881, 0.5159], ["Ta", 0.3831, 0.8396, 0.492], ["O", 0.7156, 0.9842, 0.1167], ["O", 0.3756, 0.9317, 0.348], ["Ga", 0.9222, 0.5848, 0.2471], ["Ga", 0.215, 0.9637, 0.6263], ["Ga", 0.6726, 0.1669, 0.4244], ["Ga", 0.1233, 0.7512, 0.1157], ["Ga", 0.8729, 0.726, 0.5805], ["Ta", 0.6725, 0.7401, 0.3587], ["N", 0.7449, 0.4804, 0.648], ["O", 0.1564, 0.1061, 0.5852], ["O", 0.8744, 0.4302, 0.4315], ["O", 0.5722, 0.5916, 0.2812], ["O", 0.275, 0.6363, 0.3586], ["O", 0.5657, 0.967, 0.9096], ["O", 0.0998, 0.4526, 0.9556], ["Ta", 0.2847, 0.6041, 0.7018], ["O", 0.1157, 0.9122, 0.0683], ["O", 0.6571, 0.6752, 0.7881], ["O", 0.5036, 0.5554, 0.6985], ["O", 0.5873, 0.5007, 0.4886], ["O", 0.7515, 0.8783, 0.3583], ["Ga", 0.3694, 0.2282, 0.0657], ["O", 0.9451, 0.5849, 0.6159], ["N", 0.3771, 0.1707, 0.2154], ["O", 0.3549, 0.7128, 0.5956], ["O", 0.1198, 0.7842, 0.2718], ["O", 0.4261, 0.1209, 0.7513], ["N", 0.2337, 0.6515, 0.044], ["O", 0.1639, 0.9596, 0.7745], ["O", 0.9432, 0.9505, 0.2241], ["Ta", 0.2683, 0.5038, 0.9534], ["Ta", 0.5313, 0.5938, 0.877], ["Ta", 0.5431, 0.4292, 0.3153], ["O", 0.7951, 0.643, 0.3145], ["O", 0.7457, 0.308, 0.0432], ["N", 0.3778, 0.965, 0.5934], ["O", 0.8127, 0.1063, 0.3883], ["Ta", 0.4328, 0.1372, 0.5752], ["O", 0.4868, 0.2872, 0.6146], ["Ga", 0.8806, 0.2928, 0.1182], ["O", 0.9854, 0.6634, 0.1119], ["O", 0.3987, 0.414, 0.3809], ["N", 0.8901, 0.5725, 0.876], ["O", 0.0517, 0.3457, 0.5708], ["O", 0.8779, 0.1418, 0.1728], ["Ta", 0.46, 0.0334, 0.2527], ["Ga", 0.7964, 0.7121, 0.8588], ["N", 0.0455, 0.253, 0.1032], ["Ta", 0.5392, 0.1169, 0.8606], ["Ta", 0.1937, 0.9908, 0.9311], ["Ga", 0.9957, 0.6319, 0.7597], ["N", 0.3693, 0.648, 0.8425], ["O", 0.7216, 0.711, 0.5338], ["Ta", 0.254, 0.4922, 0.4189], ["Ta", 0.6124, 0.393, 0.0138], ["O", 0.6337, 0.7836, 0.1962], ["Ga", 0.5857, 0.6438, 0.1293], ["O", 0.2563, 0.4636, 0.7926], ["O", 0.5254, 0.3855, 0.1609], ["Ta", 0.6212, 0.8771, 0.0402], ["Ta", 0.0348, 0.0672, 0.1456], ["O", 0.8699, 0.3169, 0.8016], ["N", 0.5135, 0.7259, 0.004], ["O", 0.1454, 0.6714, 0.7506], ["Ta", 0.143, 0.2592, 0.9647], ["Ga", 0.4769, 0.4373, 0.5942], ["O", 0.6336, 0.4298, 0.8496], ["O", 0.201, 0.8453, 0.5039], ["Ga", 0.7993, 0.2088, 0.7158], ["O", 0.1391, 0.106, 0.2587], ["N", 0.2674, 0.1362, 0.9687], ["O", 0.1169, 0.2487, 0.8009], ["Ga", 0.2546, 0.2112, 0.3178], ["Ga", 0.0043, 0.4865, 0.5067], ["Ta", 0.1156, 0.7259, 0.4165], ["Ga", 0.9714, 0.5317, 0.0146], ["Ga", 0.3518, 0.745, 0.9775], ["Ga", 0.7932, 0.4514, 0.7992], ["O", 0.6131, 0.0725, 0.2939], ["O", 0.3259, 0.4781, 0.5747], ["N", 0.6596, 0.5482, 0.0277], ["O", 0.4815, 0.9541, 0.1193], ["Ga", 0.0836, 0.375, 0.2047], ["O", 0.7453, 0.2477, 0.5697], ["N", 0.2696, 0.3538, 0.0373], ["Ta", 0.7954, 0.0093, 0.2626], ["N", 0.9381, 0.4459, 0.1595], ["N", 0.1803, 0.3632, 0.3283], ["O", 0.6742, 0.1485, 0.7897], ["O", 0.8919, 0.764, 0.7369], ["Ga", 0.6472, 0.6078, 0.6357], ["O", 0.1514, 0.5765, 0.5308], ["O", 0.0512, 0.0891, 0.9732], ["O", 0.4457, 0.471, 0.9581], ["O", 0.5127, 0.2276, 0.98], ["Ta", 0.0595, 0.2108, 0.6563], ["O", 0.7483, 0.8101, 0.9674], ["O", 0.9259, 0.126, 0.671], ["Ta", 0.7377, 0.3978, 0.507], ["O", 0.3167, 0.893, 0.9519], ["O", 0.5298, 0.7828, 0.4388], ["O", 0.9764, 0.7799, 0.4771], ["O", 0.3363, 0.1741, 0.4527], ["O", 0.0373, 0.5759, 0.3592], ["N", 0.6483, 0.3195, 0.3715]]}, "structure_after_r2scan": {"lattice_angstrom": [[11.829, 0.003, 0.041], [0.003, 11.428, -0.13], [0.041, -0.13, 11.535]], "sites_fractional": [["O", 0.5797, 0.0847, 0.5324], ["Ta", 0.3795, 0.8277, 0.4835], ["O", 0.7081, 0.991, 0.124], ["O", 0.3643, 0.9132, 0.3389], ["Ga", 0.9209, 0.5907, 0.2436], ["Ga", 0.2185, 0.9669, 0.6194], ["Ga", 0.6633, 0.1615, 0.4213], ["Ga", 0.1242, 0.7525, 0.1179], ["Ga", 0.8708, 0.7322, 0.5847], ["Ta", 0.6746, 0.7438, 0.3625], ["N", 0.7469, 0.4841, 0.649], ["O", 0.1722, 0.1171, 0.582], ["O", 0.8733, 0.4259, 0.432], ["O", 0.5771, 0.5915, 0.2852], ["O", 0.2766, 0.6466, 0.3653], ["O", 0.5687, 0.9622, 0.9088], ["O", 0.1033, 0.4503, 0.9584], ["Ta", 0.2805, 0.6072, 0.7084], ["O", 0.1173, 0.914, 0.0671], ["O", 0.6583, 0.6738, 0.7953], ["O", 0.5075, 0.5559, 0.7017], ["O", 0.5889, 0.5004, 0.4938], ["O", 0.7527, 0.8834, 0.3596], ["Ga", 0.3702, 0.2266, 0.0562], ["O", 0.9458, 0.5904, 0.6131], ["N", 0.3711, 0.1708, 0.2051], ["O", 0.3497, 0.7116, 0.6008], ["O", 0.1156, 0.7865, 0.2746], ["O", 0.4358, 0.1128, 0.7474], ["N", 0.2357, 0.6525, 0.0486], ["O", 0.1633, 0.9632, 0.7665], ["O", 0.947, 0.9479, 0.2222], ["Ta", 0.273, 0.5044, 0.955], ["Ta", 0.5309, 0.5909, 0.8789], ["Ta", 0.5436, 0.4297, 0.3182], ["O", 0.7949, 0.6466, 0.3129], ["O", 0.7489, 0.3105, 0.0458], ["N", 0.3768, 0.9599, 0.5833], ["O", 0.8054, 0.1154, 0.3774], ["Ta", 0.4372, 0.1285, 0.5713], ["O", 0.4717, 0.2872, 0.6095], ["Ga", 0.8845, 0.2915, 0.1149], ["O", 0.9875, 0.6665, 0.1091], ["O", 0.3994, 0.4179, 0.3806], ["N", 0.8894, 0.5709, 0.8773], ["O", 0.0507, 0.3491, 0.5699], ["O", 0.8822, 0.1374, 0.1632], ["Ta", 0.4445, 0.0319, 0.2577], ["Ga", 0.7948, 0.7114, 0.866], ["N", 0.0491, 0.2528, 0.1068], ["Ta", 0.548, 0.1122, 0.8545], ["Ta", 0.1923, 0.9914, 0.9246], ["Ga", 0.9915, 0.6332, 0.7604], ["N", 0.3688, 0.648, 0.8469], ["O", 0.7224, 0.7159, 0.5374], ["Ta", 0.2574, 0.4984, 0.4215], ["Ta", 0.6156, 0.3886, 0.0135], ["O", 0.63, 0.7873, 0.2019], ["Ga", 0.583, 0.6457, 0.133], ["O", 0.2572, 0.4625, 0.7934], ["O", 0.5311, 0.3839, 0.1617], ["Ta", 0.6159, 0.879, 0.0447], ["Ta", 0.0402, 0.0657, 0.1439], ["O", 0.8697, 0.314, 0.8025], ["N", 0.5111, 0.7275, 0.0084], ["O", 0.1408, 0.6691, 0.7583], ["Ta", 0.1423, 0.2629, 0.9643], ["Ga", 0.474, 0.4398, 0.5935], ["O", 0.6333, 0.4234, 0.8489], ["O", 0.1967, 0.8441, 0.5064], ["Ga", 0.8071, 0.2, 0.7136], ["O", 0.139, 0.107, 0.2601], ["N", 0.2653, 0.1381, 0.9609], ["O", 0.1135, 0.2539, 0.8], ["Ga", 0.2572, 0.213, 0.3141], ["Ga", 0.002, 0.4871, 0.5023], ["Ta", 0.1078, 0.7295, 0.4196], ["Ga", 0.9737, 0.53, 0.0124], ["Ga", 0.3529, 0.7481, 0.9838], ["Ga", 0.7918, 0.4491, 0.7991], ["O", 0.59, 0.0684, 0.3057], ["O", 0.3243, 0.4821, 0.5769], ["N", 0.6535, 0.5495, 0.0262], ["O", 0.4793, 0.9556, 0.1209], ["Ga", 0.082, 0.3784, 0.2105], ["O", 0.7494, 0.2454, 0.5723], ["N", 0.2718, 0.3541, 0.0363], ["Ta", 0.8026, 0.0077, 0.2565], ["N", 0.9399, 0.4468, 0.1586], ["N", 0.1832, 0.3673, 0.3304], ["O", 0.6838, 0.1413, 0.7883], ["O", 0.8889, 0.7664, 0.744], ["Ga", 0.648, 0.6102, 0.6379], ["O", 0.1472, 0.5779, 0.5271], ["O", 0.054, 0.0902, 0.9695], ["O", 0.4451, 0.47, 0.959], ["O", 0.5148, 0.2253, 0.9745], ["Ta", 0.0638, 0.2134, 0.6527], ["O", 0.7452, 0.8085, 0.9786], ["O", 0.935, 0.1229, 0.6632], ["Ta", 0.7393, 0.3934, 0.5087], ["O", 0.3129, 0.8932, 0.9458], ["O", 0.5295, 0.7802, 0.4421], ["O", 0.9721, 0.7881, 0.4808], ["O", 0.3581, 0.1534, 0.4303], ["O", 0.031, 0.5789, 0.3574], ["N", 0.6441, 0.3176, 0.3753]]}, "run_times": ["r²SCAN and HSE06 on the channel's crystal in our DFT code (4 atoms): 11 s on 16 vCPUs (Intel Xeon).", "melt, quench and vibrations of the glass with PET-MAD, 6 runs (107 atoms): 861 to 2,246 s each on 4 vCPUs (AMD EPYC, Intel Xeon).", "r²SCAN relaxation of the glass in our DFT code, 6 runs (107 atoms): 145 to 1,886 s each on 16 vCPUs (AMD EPYC).", "levels of the glass in our DFT code, once with HSE06 and twice with dielectric-dependent PBE0, 6 runs (107 atoms): 310 to 446 s each on 16 vCPUs (AMD EPYC, Intel Xeon).", "melt and quench of the insulator on the channel with PET-MAD, 10 runs (289 atoms): 1,033 to 3,364 s each on 16 vCPUs (AMD EPYC).", "r²SCAN relaxation of the stack in our DFT code, 10 runs (379 atoms): 379 to 850 s each on 16 vCPUs (AMD EPYC, Intel Xeon)."]}